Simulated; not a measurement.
{"formula": "Eu3GaO6", "space_group": "Cmc2_1", "property": "lattice thermal conductivity", "of": {"temperature_K": 600}, "method": {"name": "the phonons' Boltzmann equation with three-phonon, four-phonon and isotope scattering but none by spins, and wave-like tunnelling between branches, on forces from r²SCAN", "program": "The DFT code, phono3py 4.13 and FourPhonon 1.3, with our own scripts for the force constants", "known_error": "In our test of r²SCAN near 300 K on 7 crystals with such strongly damped phonons, it was typically a factor of 1.4 from the measured value, and mostly too low. None of those was a metal or a magnet, or held hydrogen."}, "notes": ["The conductivity is a mean over directions, for the perfect lattice as it is at 0 K, whether or not that survives to this temperature.", "The force constants were fitted to the forces in 70 randomly displaced supercells, with Born charges found by perturbation theory with PBEsol+U, on the crystal as relaxed in that, with a U of 8.8 eV on Eu.", "The forces are those of the ferromagnetic state that was calculated, at 0 K. Heat that the spins carry is left out, and so is their scattering of phonons. That scattering would lower the lattice's part, above all where the spins are disordered. In our test at 300 K, MnF₂, MnO and MnTe, and NiO and Fe₂O₃ with a U, came out at 0.7 to 1.4 times their measured conductivities, but Cr₂O₃ at 3.4 times.", "The strongest bonds set the cubic forces' share, which says little of a loosely held atom.", "The carriers' medians are weighted by the heat that each mode carries, and that of the free path needn't be the product of the other two. These medians follow whichever modes still carry the heat, so more scattering can raise them.", "Branches are counted from the lowest at each wavevector.", "The phonons' mesh has 270 wavevectors, and a listed mode's share of the heat is that of all its equivalent wavevectors together. The modes nearest Γ also stand for the longer waves that the mesh misses, so their shares, and those of the lowest frequencies, depend on the mesh.", "Tunnelling between branches is in the conductivity, and is left out of the shares of the heat and of the medians.", "An element's sites are numbered in the order in which the structure lists them.", "The heat capacity and the diffusivity too are the vibrations' alone.", "Wavevectors q are in the reciprocal axes of the conventional cell. After ≡ comes the shortest equivalent one.", "The remaining notes are on the crystal's structure and ground state.", "r²SCAN puts Eu's filled 4f levels too high, which narrows the gap of a compound of divalent Eu or closes it, and its volume can be 5% too small. It also binds trivalent Eu too weakly, by about 0.6 eV for each Eu atom beyond its usual error, in our test against measurement.", "Beside the open 4f shell of trivalent Ce, Eu or Yb, the gap in r²SCAN usually opens at the 4f levels, and was 4 to 8 times too narrow in our tests on five oxides.", "r²SCAN can choose the wrong magnetic order, or give one to a crystal that really has none."], "caution": "Some of these results are doubtful; see the notes after them.", "values": {"conductivity_W_per_m_K": 2.8, "conductivity_by_axis_W_per_m_K": {"a": 2.6, "b": 2.3, "c": 3.5}, "isotopically_pure_conductivity_W_per_m_K": 2.8, "conductivity_in_100_nm_grains_W_per_m_K": 2.1, "conductivity_by_axis_within_one_100_nm_grain_W_per_m_K": {"a": 2.0, "b": 1.8, "c": 2.5}, "frequency_below_which_heat_is_carried_in_100_nm_grains_cm-1": {"50%": 58, "90%": 158}, "percent_of_heat_by_the_lowest_three_branches_in_100_nm_grains": 69, "lattice_thermal_diffusivity_mm2_per_s": 1.0, "isochoric_heat_capacity_MJ_per_m3_K": 2.78, "heat_carriers": {"median_free_path_nm": 32, "median_speed_km_per_s": 2.7, "median_lifetime_ps": 8.9, "percent_of_heat_capacity_that_carries_half_the_heat": 0.44}, "frequency_below_which_heat_is_carried_cm-1": {"50%": 51, "90%": 132}, "percent_of_heat_by_frequency_cm-1": {"0 to 50": 49, "50 to 75": 26, "75 to 100": 10, "100 to 125": 4, "125 to 150": 3, "150 to 175": 1, "175 to 200": 1, "200 to 225": 0, "over 225": 5}, "percent_of_heat_by_branch": {"1": 20, "2": 31, "3": 26, "4": 5, "5": 2, "6": 1, "7 to 60": 15}, "modes_that_carry_the_most_heat": [{"branch": 3, "at": "q = (0, 0, 1/9)", "equivalent_wavevectors": 2, "frequency_cm-1": 40, "speed_km_per_s": 5.9, "lifetime_ps": 34, "percent_of_heat": 8.0}, {"branch": 3, "at": "q = (1/5, 0, 0)", "equivalent_wavevectors": 2, "frequency_cm-1": 40, "speed_km_per_s": 5.3, "lifetime_ps": 19, "percent_of_heat": 4.2}, {"branch": 2, "at": "q = (1/5, 0, 1/9)", "equivalent_wavevectors": 4, "frequency_cm-1": 32, "speed_km_per_s": 3.1, "lifetime_ps": 30, "percent_of_heat": 3.7}, {"branch": 3, "at": "q = (1/5, 0, 1/9)", "equivalent_wavevectors": 4, "frequency_cm-1": 52, "speed_km_per_s": 5.0, "lifetime_ps": 9.8, "percent_of_heat": 3.3}, {"branch": 2, "at": "q = (1/5, 1/3, 0)", "equivalent_wavevectors": 4, "frequency_cm-1": 37, "speed_km_per_s": 3.0, "lifetime_ps": 20, "percent_of_heat": 2.9}, {"branch": 2, "at": "q = (1/5, 1/3, 1/9)", "equivalent_wavevectors": 8, "frequency_cm-1": 42, "speed_km_per_s": 2.8, "lifetime_ps": 13, "percent_of_heat": 2.7}, {"branch": 3, "at": "q = (0, 1/3, 1/9)", "equivalent_wavevectors": 4, "frequency_cm-1": 63, "speed_km_per_s": 5.0, "lifetime_ps": 6.5, "percent_of_heat": 2.7}, {"branch": 1, "at": "q = (1/5, 1/3, 1/9)", "equivalent_wavevectors": 8, "frequency_cm-1": 40, "speed_km_per_s": 2.7, "lifetime_ps": 13, "percent_of_heat": 2.6}], "heat_capacity_weighted_anharmonic_linewidth_percent_of_frequency": 4.1, "cubic_forces_at_classical_thermal_displacements_percent_of_harmonic": 25, "four_phonon_percent_of_heat_carrying_phonons_scattering": 8, "tunnelling_percent_of_conductivity": 16}, "structure": {"cell": {"a": 9.028, "b": 11.371, "c": 5.489}, "sites": [["Eu", "4a", 0, 0.1053, 0], ["Eu", "8b", 0.1928, 0.3939, 0.0399], ["Ga", "4a", 0, 0.308, 0.5778], ["O", "4a", 0, 0.2859, 0.247], ["O", "4a", 0, 0.4581, 0.7134], ["O", "8b", 0.1542, 0.237, 0.7517], ["O", "8b", 0.1597, 0.0156, 0.2725]], "relaxed_in": "r²SCAN", "starting_structure": "a measured one from the Crystallography Open Database"}, "ground_state": {"method": "r²SCAN", "program": "dft", "energy_above_hull_meV_per_atom": 0, "magnetic_order": "ferromagnetic"}, "notes_on_the_results": {"notes": ["The conductivity would be 7% higher without four-phonon scattering, and unchanged in the relaxation-time approximation.", "Our own correction for the longest sound waves, which phono3py's mesh samples poorly, gives 15% of the conductivity.", "The grains' walls are taken to scatter every phonon. The conductivity in grains includes 0.45 W/(m K) of tunnelling, which was calculated again with the walls' scattering added to the modes' widths. The values by axis within one grain include tunnelling.", "Tunnelling isn't calculated again for the mean values without four-phonon scattering and with one isotope of each element, but is held at 0.45 W/(m K).", "By the fitted force constants, the lowest optical mode at Γ is 71 cm⁻¹, with 82% of its kinetic energy on Eu (63% on Eu2 and 19% on Eu1) and 12% on Ga; and the lowest mode of the waves that double the cell, at the zone-boundary point q = (1, 0, 0) ≡ (0, 1, 0), is 58 cm⁻¹, with 81% of its kinetic energy on Eu (78% on Eu2) and 11% on Ga. A mode can be low because its atoms are heavy, so these shares needn't show which atom is held most loosely.", "At 600 K its phonons are strongly damped. Heat then also shifts their frequencies, which is left out, and can change the value by a third or more.", "A separate calculation of its harmonic spectrum, by frozen waves, found no imaginary mode at its own wavevectors.", "The remaining notes are on the crystal's structure and ground state.", "Its Eu has a moment of about 6 μB, which marks it as trivalent, or nearly so. The real trivalent ion has no moment in its ground state, since its orbital moment, which is left out here, cancels its spin. r²SCAN also puts its one empty majority-spin 4f level at or just above the Fermi level, which closes any real gap or makes it far too narrow."]}, "run_times": {"this_property": ["Drawing of randomly displaced supercells: 3 s on 4 vCPUs (AMD EPYC).", "r²SCAN single point, 74 runs (spin-polarised): from 29 s (60 atoms, 18 k-points) to 8.7 min (100 atoms, 36 k-points) on 16 vCPUs, summing to 3.6 h.", "PBEsol+U single point, 4 runs (20 atoms, spin-polarised): from 15 s (24 k-points, light settings) to 27 s (48 k-points) on 4 vCPUs (AMD EPYC), summing to 85 s.", "PBEsol+U single point (20 atoms, 175 k-points, spin-polarised): 34 s on 16 vCPUs (AMD EPYC).", "PBEsol+U search for the lowest filling of the orbitals, 2 runs (20 atoms, 8 k-points, spin-polarised, light settings): 22 s to 1.8 min each on 4 vCPUs (AMD EPYC).", "PBEsol+U relaxation (20 atoms, 48 k-points, spin-polarised, 6 steps): 30 s on 16 vCPUs (AMD EPYC).", "PBEsol+U single point with band energies, 2 runs (20 atoms, 175 k-points, spin-polarised): 31 s (bands at 27 k-points) and 47 s (bands at 58 k-points) on 16 vCPUs (AMD EPYC).", "PBEsol+U DFPT permittivity and Born charges with their ground state (20 atoms, 54 k-points, 96-point k-mesh for the field's response in a reduced basis, spin-polarised): 8.8 min on 16 vCPUs (Intel Xeon).", "phono3py and FourPhonon, phonon Boltzmann transport with three-phonon scattering and randomly sampled four-phonon processes, after a fit of force constants to given forces (20 atoms, 270 three-phonon q-points): 5.7 min on 16 vCPUs (AMD EPYC).", "Together these used 62 vCPU-hours."]}}